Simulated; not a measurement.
{"formula": "U2O2Se", "space_group": "P-3m1", "property": "band gap", "method": {"name": "HSE06, without phonons or spin–orbit coupling", "program": "dft", "known_error": "We have no test on such magnets, and in our tests on four magnetic dioxides of actinides HSE06 missed the measured gap by 0.3 eV on average."}, "notes": ["HSE06 with spin–orbit coupling isn't set up here for magnets.", "Spin–orbit coupling, which is left out, splits a partly filled f shell, and may change this gap markedly.", "The remaining notes are on the crystal's structure and ground state.", "A partly filled 5f shell has several states in r²SCAN, and a calculation can end in one that is up to 0.1 eV per atom above the lowest, with another gap and another ranking of the magnetic orders.", "The ground state's moments on uranium are the spins alone, without the orbital moments that spin–orbit coupling brings. The real moments on uranium, and their order, may be quite different, or they may vanish.", "r²SCAN can give a metal moments that are too large, or that the real one lacks, and can choose the wrong order."], "caution": "The crystal's structure or ground state is in some doubt; see the notes after the results.", "structure": {"cell": {"a": 3.911, "c": 7.112}, "sites": [["U", "2d", "1/3", "2/3", 0.2868], ["O", "2d", "1/3", "2/3", 0.6302], ["Se", "1a", 0, 0, 0]], "relaxed_in": "r²SCAN", "starting_structure": "a calculated one from the Alexandria database"}, "values": {"band_gap_eV": 0.22, "gap_type": "direct", "valence_top_at": "K", "conduction_bottom_at": "K", "least_direct_gap_eV": 0.22, "band_gap_with_spin_orbit_eV": null}, "ground_state": {"method": "r²SCAN", "program": "dft", "energy_above_hull_meV_per_atom": 0, "band_gap_eV": 0.0, "band_gap_with_spin_orbit_eV": 0.0, "magnetic_order": "antiferromagnetic", "kind_of_order_is_decided_in_this_method": false}, "notes_on_the_results": {"notes": ["The valence bands are as high at H, to within 0.01 eV.", "The remaining notes are on the crystal's structure and ground state.", "Learned potentials relaxed some other structures of this formula and put them higher, and DFT didn't calculate them, so one may still be lower.", "r²SCAN puts the filled 5f levels of uranium too high and the empty ones too low, which can close a gap. Such salts are usually insulators, so the real crystal may well have a gap.", "Spin–orbit coupling takes the ground state's density of states at the Fermi level from 0.04 to 0.11 per eV per atom.", "Its orders lie further apart than couplings of spins could put them, mostly by their fillings of the 5f orbitals, so the order is in doubt."]}, "run_times": {"this_property": ["HSE06 single point with band energies, 3 runs (5 atoms, 196 k-points, spin-polarised): from 2.1 min (bands at 7 k-points) to 4.1 min (bands at 4 k-points) on 16 vCPUs, summing to 8.8 min.", "PBEsol+U single point, 2 runs (5 atoms, 36 k-points, spin-polarised): 9 to 13 s each on 4 vCPUs (Intel Xeon Platinum 8488C).", "PBEsol+U search for the lowest filling of the orbitals (5 atoms, 36 k-points, spin-polarised, light settings): 6 s on 4 vCPUs (Intel Xeon 6975P-C).", "Together these used 2.4 vCPU-hours."]}}